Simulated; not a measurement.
{"material": "amorphous SiO₂/largely crystalline HfO₂ with an oxide layer of 75% Ta and 25% Gd", "family": "dipole layers between amorphous silica and largely crystalline hafnia", "design": {"dopant": "Gd", "codopant": "Ta", "share": 75}, "added_cations_1e14_per_cm2": {"Gd": 1.81, "Ta": 5.44}, "method": "Learned potentials made this structure. NEP89 quenched the two films, and PET-MAD relaxed them, and then, with every mass set to 25 u, melted the middle of the stack at 5000 K, held it at 3200 K for 4.5 ps, cooled it to 1400 K in 9 ps and then to 100 K, and relaxed it. r²SCAN in VASP at 420 eV (PAW, Γ point, dipole correction) then relaxed it for up to 12 steps, towards 0.12 eV/Å. Atoms tagged 0 stayed where the potentials put them, and those tagged 2 moved as one body. A threshold shift is the vacuum step of a blank, which is the same stack with a layer of HfO₂, less this stack's. The learned potential is poor for open 4f shells, so it melted Y in place of Gd, and only the DFT relaxation tells the two apart. There Gd is trivalent, with its 4f electrons held in the core, so their levels are left out of the gap. Our DFT code has no PAW file of Eu, Gd or Yb with 4f in the core, so VASP calculated these cells. The undoped ones are our DFT code's.", "check_against_measurements": "This method missed its check: for six elements, differences between mean shifts were 0.32 V off, where 0.25 was allowed and predicting no change gives 0.44. That supports a large change's direction, and not its size. The other quantities are unchecked. Measured with Gd alone, in other stacks: about −0.35 V from a cap of unknown dose, though +0.11 V without the gate's silicon overlayer (Caraveo-Frescas et al., Applied Physics Letters, 2012).", "limits": "There is no silicon channel, gate metal or fixed charge, and the layer was put at the interface by hand. The potentials have no explicit long-range electrostatics. PET-MAD's energies favour large dipoles more than r²SCAN's do, so it probably exaggerates differences between layers. The slab's free faces can set its gap. The melt's height is fixed by an assumed volume for each oxide, which the added thickness mostly repeats.", "note": "This is one small glass. Its step scatters from glass to glass by 0.6 to 1.2 V, depending on the layer, so only the mean of many is a prediction. A state's shares are of its weight inside VASP's PAW spheres, and another division would give other shares.", "zero_of_the_shifts": "The blank only adds HfO₂ to HfO₂, which should shift nothing, yet its vacuum step lies 0.26 ± 0.05 V from that of the stack with no layer, for an unknown cause. So the zero of these shifts is unsure by about that much, and those from the blank were mostly more negative than the measured ones. This layer's mean shift is negative from the blank and positive from the stack with no layer, so the calculation doesn't show which way it moves a threshold.", "threshold_shift_of_all_cells_V": {"mean": -0.2, "standard_error": 0.069, "cells": 125, "mean_from_the_stack_with_no_layer": 0.067}, "r2SCAN": {"vacuum_step_hafnia_less_silica_eV": -2.006, "slab_gap_eV": 3.836, "highest_filled_state_shares": {"O": 0.95, "Si": 0.01, "Hf": 0.0, "Ta": 0.01, "Gd": 0.03}, "lowest_empty_state_shares": {"O": 0.15, "Si": 0.0, "Hf": 0.85, "Ta": 0.01, "Gd": 0.0}, "threshold_shift_V": 1.459, "largest_force_left_eV_per_angstrom": 0.219, "dopants": {"Gd": {"effective_coordination_number": 5.86, "oxygen_bond_angstrom": 2.311, "share_of_its_oxygens_on_Si": 0.5, "share_of_its_oxygens_on_Hf": 0.2}, "Ta": {"effective_coordination_number": 4.86, "oxygen_bond_angstrom": 1.926, "share_of_its_oxygens_on_Si": 0.19, "share_of_its_oxygens_on_Hf": 0.63}}, "Si_O_Si_bridges": 44, "oxygens_on_one_Si": 9, "O_O_bonds": 0}, "structure_from_the_learned_potentials": {"cell_angstrom": [10.5, 10.5, 30.0], "elements": "O O Si Si O O O O O Si O O O Si Si Si O O Si O Si O O Si O Si O Si O O O O O O O Si Si O Si O Si Si Si O O O Si Si O Si O O O O Si O O Si O O O O O O Si O O O O O Si O Hf O O O O Hf Hf Hf O O O O O Hf O Hf O Hf O O O O Hf Hf O O Hf O O O Hf Hf Hf O O O O Hf O O Hf O O Hf Hf O O O O O O O O Hf O Hf O O O O Hf O O O Hf Hf O Hf O O Hf O O O O O O Ta Ta Ta O O O Gd O Ta O O O O Ta O O O Ta O O Gd", "tags": "01011100010100111110101100111011011000000010000101000001101110110101001122121222111121212111222212121112122211222112112212211112111212212221121211111111111111111111111111", "positions_angstrom": [[4.548, 9.423, 6.529], [9.86, 3.458, 9.599], [1.286, 8.733, 9.138], [0.365, 2.23, 10.025], [2.908, 1.404, 13.289], [3.831, 0.556, 10.942], [8.358, 1.677, 8.699], [8.595, 7.397, 7.992], [8.01, 4.345, 7.804], [3.753, 6.448, 10.452], [7.079, 8.586, 6.039], [10.065, 1.102, 10.861], [4.397, 6.359, 8.916], [4.321, 5.8, 7.419], [2.075, 8.202, 12.305], [3.766, 0.281, 12.554], [9.172, 8.885, 10.348], [0.815, 1.649, 18.892], [8.499, 5.676, 11.941], [0.946, 1.65, 8.681], [9.354, 7.474, 9.494], [2.76, 8.645, 8.45], [5.99, 1.433, 9.952], [1.89, 2.565, 13.736], [8.089, 6.135, 5.813], [7.242, 4.876, 6.46], [7.125, 9.625, 14.97], [4.394, 1.794, 10.042], [3.021, 9.386, 12.829], [6.336, 0.711, 5.557], [2.752, 7.683, 10.89], [2.755, 5.19, 10.61], [6.229, 2.314, 7.596], [4.91, 6.453, 11.584], [2.413, 3.906, 12.955], [0.662, 1.818, 7.07], [0.393, 9.435, 6.463], [3.767, 2.085, 8.531], [6.037, 2.273, 5.999], [2.039, 2.406, 6.494], [8.977, 3.139, 8.268], [6.831, 1.205, 8.597], [10.142, 9.823, 11.338], [0.237, 0.528, 6.164], [6.647, 10.227, 7.976], [4.456, 2.57, 5.858], [3.451, 2.866, 7.114], [5.613, 9.57, 14.441], [1.895, 8.942, 6.022], [2.753, 3.796, 11.378], [9.952, 2.892, 6.985], [6.951, 3.549, 5.487], [3.434, 4.455, 7.396], [9.718, 8.455, 5.87], [8.378, 7.651, 6.405], [4.174, 3.099, 10.978], [1.572, 2.836, 10.86], [3.227, 8.516, 6.876], [5.196, 0.219, 13.343], [9.812, 6.049, 12.868], [9.191, 10.35, 12.624], [3.613, 6.975, 6.549], [5.167, 5.773, 14.218], [8.311, 4.09, 12.009], [6.135, 9.835, 6.479], [8.746, 6.29, 10.43], [0.512, 7.299, 9.315], [7.25, 6.463, 12.649], [0.296, 9.447, 8.076], [5.799, 5.492, 6.853], [5.699, 6.719, 12.993], [1.129, 9.69, 10.447], [1.525, 0.13, 22.983], [5.36, 8.884, 22.504], [1.398, 6.486, 17.986], [0.157, 0.134, 24.456], [3.879, 6.04, 20.016], [9.362, 1.879, 24.083], [1.524, 7.13, 22.982], [9.362, 8.878, 24.086], [10.474, 3.577, 17.108], [4.0, 0.611, 20.507], [4.476, 3.21, 19.721], [6.499, 7.067, 16.213], [5.405, 7.133, 24.462], [2.037, 5.336, 19.677], [8.217, 0.129, 24.511], [8.85, 5.663, 20.654], [2.637, 1.88, 22.699], [5.693, 5.256, 19.944], [1.862, 3.642, 20.872], [2.418, 3.828, 18.343], [0.158, 7.132, 24.456], [8.217, 3.63, 24.51], [4.109, 8.878, 24.087], [6.774, 7.13, 22.988], [4.002, 4.302, 16.094], [0.11, 5.386, 22.499], [5.07, 9.931, 17.817], [7.885, 1.88, 22.7], [5.447, 5.056, 17.942], [5.703, 1.209, 18.464], [4.594, 3.11, 17.57], [1.524, 3.63, 22.982], [0.226, 8.88, 20.339], [8.216, 7.129, 24.513], [5.405, 0.132, 24.46], [7.886, 5.381, 22.699], [6.823, 0.089, 20.894], [2.511, 2.002, 19.88], [7.888, 8.879, 22.7], [5.406, 3.632, 24.462], [4.109, 5.379, 24.088], [9.049, 7.288, 17.39], [0.658, 9.124, 18.376], [4.11, 1.878, 24.089], [5.799, 1.781, 20.4], [1.656, 10.353, 20.811], [0.11, 8.884, 22.499], [5.359, 5.384, 22.505], [6.78, 6.888, 20.811], [0.157, 3.631, 24.454], [2.964, 3.631, 24.51], [1.977, 6.993, 13.406], [9.145, 7.59, 20.475], [9.854, 0.422, 18.088], [1.712, 7.464, 20.738], [6.774, 0.129, 22.988], [3.197, 9.145, 18.436], [10.41, 5.19, 19.551], [6.738, 3.629, 20.862], [2.965, 0.129, 24.511], [3.509, 9.119, 20.547], [0.11, 1.885, 22.497], [2.638, 8.88, 22.696], [5.272, 8.85, 19.694], [9.361, 5.38, 24.084], [6.773, 3.63, 22.988], [5.358, 1.885, 22.504], [9.584, 5.369, 17.522], [6.978, 9.104, 17.972], [2.964, 7.13, 24.509], [7.352, 8.839, 19.982], [2.637, 5.38, 22.698], [9.056, 9.917, 16.584], [9.21, 8.072, 14.726], [0.387, 2.036, 13.518], [0.6, 0.894, 16.433], [2.1, 2.839, 15.312], [1.449, 2.497, 17.021], [7.884, 2.675, 16.291], [1.936, 8.085, 17.247], [3.199, 1.59, 17.793], [4.775, 9.741, 15.865], [8.449, 1.846, 17.866], [8.923, 2.13, 12.588], [0.495, 8.73, 12.516], [7.961, 8.311, 16.249], [8.14, 4.504, 16.363], [5.42, 8.197, 13.586], [6.051, 2.55, 16.275], [9.113, 10.026, 19.77], [4.898, 5.939, 16.106], [8.527, 1.808, 14.767], [1.144, 8.476, 15.612], [0.101, 5.804, 15.645], [0.21, 6.938, 14.247], [7.896, 5.265, 19.046], [3.592, 7.19, 16.541], [10.057, 10.318, 14.658]]}, "structure_after_r2SCAN": {"cell_angstrom": [10.5, 10.5, 30.0], "elements": "O O Si Si O O O O O Si O O O Si Si Si O O Si O Si O O Si O Si O Si O O O O O O O Si Si O Si O Si Si Si O O O Si Si O Si O O O O Si O O Si O O O O O O Si O O O O O Si O Hf O O O O Hf Hf Hf O O O O O Hf O Hf O Hf O O O O Hf Hf O O Hf O O O Hf Hf Hf O O O O Hf O O Hf O O Hf Hf O O O O O O O O Hf O Hf O O O O Hf O O O Hf Hf O Hf O O Hf O O O O O O Ta Ta Ta O O O Gd O Ta O O O O Ta O O O Ta O O Gd", "tags": "01011100010100111110101100111011011000000010000101000001101110110101001122121222111121212111222212121112122211222112112212211112111212212221121211111111111111111111111111", "positions_angstrom": [[4.548, 9.423, 6.529], [9.864, 3.448, 9.598], [1.286, 8.733, 9.138], [0.354, 2.214, 10.023], [3.188, 1.477, 13.375], [3.818, 0.583, 10.936], [8.358, 1.677, 8.699], [8.595, 7.397, 7.992], [8.01, 4.345, 7.804], [3.783, 6.417, 10.429], [7.079, 8.586, 6.039], [10.066, 1.053, 10.832], [4.397, 6.359, 8.916], [4.321, 5.8, 7.419], [2.164, 8.194, 12.254], [3.839, 0.278, 12.537], [9.167, 8.825, 10.336], [0.921, 1.431, 18.8], [8.57, 5.537, 11.824], [0.946, 1.65, 8.681], [9.357, 7.427, 9.468], [2.76, 8.645, 8.45], [5.988, 1.44, 9.951], [2.002, 2.52, 13.694], [8.089, 6.135, 5.813], [7.242, 4.876, 6.46], [7.171, 9.386, 14.838], [4.395, 1.813, 10.03], [2.954, 9.465, 12.85], [6.336, 0.711, 5.557], [2.903, 7.731, 10.868], [2.704, 5.222, 10.588], [6.229, 2.314, 7.596], [4.988, 6.272, 11.484], [2.41, 3.895, 12.915], [0.662, 1.818, 7.07], [0.393, 9.435, 6.463], [3.767, 2.085, 8.531], [6.037, 2.273, 5.999], [2.039, 2.406, 6.494], [8.977, 3.139, 8.268], [6.831, 1.205, 8.597], [10.143, 9.767, 11.297], [0.237, 0.528, 6.164], [6.647, 10.227, 7.976], [4.456, 2.57, 5.858], [3.451, 2.866, 7.114], [5.664, 9.361, 14.281], [1.895, 8.942, 6.022], [2.738, 3.814, 11.332], [9.952, 2.892, 6.985], [6.951, 3.549, 5.487], [3.434, 4.455, 7.396], [9.718, 8.455, 5.87], [8.378, 7.651, 6.405], [4.171, 3.137, 10.942], [1.575, 2.82, 10.838], [3.227, 8.516, 6.876], [5.311, 0.044, 13.201], [9.951, 5.829, 12.686], [9.25, 10.253, 12.608], [3.613, 6.975, 6.549], [5.364, 5.517, 14.032], [8.305, 3.966, 11.912], [6.135, 9.835, 6.479], [8.787, 6.184, 10.335], [0.512, 7.299, 9.315], [7.376, 6.395, 12.538], [0.296, 9.447, 8.076], [5.799, 5.492, 6.853], [5.808, 6.544, 12.857], [1.148, 9.661, 10.464], [1.75, -0.223, 22.674], [5.585, 8.531, 22.195], [1.537, 6.288, 17.813], [0.382, -0.22, 24.147], [4.071, 5.763, 19.783], [9.587, 1.526, 23.775], [1.75, 6.777, 22.673], [9.587, 8.525, 23.777], [10.33, 3.218, 17.0], [4.238, 0.226, 20.292], [4.672, 2.892, 19.494], [6.624, 6.87, 16.049], [5.63, 6.78, 24.153], [2.215, 5.049, 19.474], [8.442, -0.224, 24.203], [9.035, 5.28, 20.366], [2.862, 1.527, 22.391], [5.845, 4.913, 19.722], [2.1, 3.301, 20.595], [2.543, 3.74, 18.019], [0.383, 6.78, 24.148], [8.442, 3.277, 24.202], [4.335, 8.525, 23.778], [6.999, 6.777, 22.68], [4.273, 3.949, 15.817], [0.335, 5.032, 22.19], [5.29, 9.547, 17.585], [8.11, 1.527, 22.391], [5.594, 4.75, 17.745], [5.751, 0.852, 18.193], [4.754, 2.816, 17.342], [1.75, 3.277, 22.674], [0.422, 8.494, 20.052], [8.442, 6.776, 24.204], [5.631, -0.221, 24.152], [8.111, 5.028, 22.39], [7.032, -0.245, 20.603], [2.672, 1.562, 19.718], [8.113, 8.526, 22.391], [5.631, 3.279, 24.154], [4.334, 5.026, 23.78], [9.18, 7.083, 17.24], [0.873, 8.907, 18.145], [4.335, 1.526, 23.78], [6.015, 1.439, 20.094], [1.875, 10.013, 20.534], [0.336, 8.531, 22.191], [5.584, 5.032, 22.196], [6.982, 6.539, 20.548], [0.382, 3.278, 24.146], [3.19, 3.278, 24.202], [2.138, 6.898, 13.253], [9.355, 7.216, 20.221], [10.019, 0.158, 17.938], [1.893, 7.092, 20.5], [7.0, -0.224, 22.68], [3.413, 8.836, 18.235], [10.611, 4.895, 19.291], [6.965, 3.285, 20.585], [3.19, -0.224, 24.202], [3.766, 8.766, 20.298], [0.335, 1.532, 22.189], [2.864, 8.527, 22.387], [5.506, 8.47, 19.438], [9.586, 5.027, 23.776], [6.998, 3.277, 22.68], [5.584, 1.532, 22.196], [9.761, 5.203, 17.277], [7.205, 8.875, 17.768], [3.189, 6.776, 24.201], [7.58, 8.484, 19.734], [2.862, 5.027, 22.389], [9.253, 9.688, 16.385], [9.35, 7.82, 14.54], [0.574, 1.842, 13.399], [0.811, 0.684, 16.338], [2.061, 2.869, 15.267], [1.506, 2.36, 16.959], [8.224, 2.54, 16.32], [2.138, 7.832, 17.026], [3.247, 1.409, 17.68], [4.786, 9.509, 15.672], [8.549, 1.51, 17.898], [8.969, 2.034, 12.642], [0.55, 8.604, 12.481], [8.126, 8.11, 16.024], [8.298, 4.414, 16.115], [5.42, 8.006, 13.426], [6.382, 2.367, 16.255], [9.326, 9.65, 19.565], [5.102, 5.638, 15.922], [8.781, 1.626, 14.811], [1.3, 8.26, 15.415], [0.317, 5.571, 15.47], [0.366, 6.723, 14.054], [8.084, 4.946, 18.765], [3.754, 6.865, 16.338], [10.394, 10.112, 14.519]]}, "run_times": ["melt and quench of 2 cells with the learned potential PET-MAD, 64 runs (170 atoms): 2,797 to 6,468 s each on 4 vCPUs (AMD EPYC, Intel Xeon).", "r²SCAN relaxation in VASP, 127 runs (170 atoms): 1,144 to 11,300 s each on 16 vCPUs (AMD EPYC, Intel Xeon).", "HSE06 single point in VASP, 4 runs (170 atoms): 1,618 to 2,633 s each on 16 vCPUs (AMD EPYC)."]}